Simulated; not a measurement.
{"formula": "RhPd6Au", "space_group": "P4/mmm", "property": "Mössbauer parameters", "of": {"nucleus": "197Au"}, "method": {"name": "r²SCAN", "program": "dft", "known_error": "Those of linear gold(I) were 11 to 38% too small, and those of square-planar gold(III) up to 1.9 mm/s off, most of all where the measured one is near zero. These runs use the DFT code's usual PAW data, as the ground state did."}, "notes": ["The hyperfine field rests on the calculated magnetic order, leaves out its orbital and dipolar parts, which can be as large, and isn't given as a value. It has hardly been tested at this nucleus, and may be several times off.", "Spin–orbit coupling is left out, which can move the gradients at and beside Au. In our tests it moved some heavy elements' by next to nothing, and Bi's in Bi₂Se₃ by over half.", "The gradients are those of the magnetic state, whose order, uneven filling of the orbitals or slight distortion can give a site a gradient or an asymmetry that the structure's symmetry forbids.", "The remaining notes are on the crystal's structure and ground state.", "The magnetic orders were compared without spin–orbit coupling, which is strong on Rh, and can change which is lowest.", "r²SCAN can give a metal moments that are too large, or that the real one lacks, and can choose the wrong order."], "values": {"sites": {"Au": {"isomer_shift_mm_per_s": null, "quadrupole_splitting_mm_per_s": 0.25, "Vzz_1e21_V_per_m2": 2.34, "asymmetry": 0, "Vzz_axis": "along c", "contact_hyperfine_field_T": null}}}, "structure": {"cell": {"a": 3.925, "c": 7.886}, "sites": [["Rh", "1a", 0, 0, 0], ["Pd", "1c", 0.5, 0.5, 0], ["Pd", "1d", 0.5, 0.5, 0.5], ["Pd", "4i", 0, 0.5, 0.2424], ["Au", "1b", 0, 0, 0.5]], "relaxed_in": "r²SCAN", "starting_structure": "a calculated one from the Alexandria database"}, "ground_state": {"method": "r²SCAN", "program": "dft", "energy_above_hull_meV_per_atom": 29, "magnetic_order": "ferromagnetic"}, "notes_on_the_results": {"notes": ["The parameters are for atoms at rest. Velocities are for the γ ray of 77.3 keV. The splitting has the sign of eQVzz, for the ground level's tabulated quadrupole moment Q of +547 mb (Stone, IAEA, INDC(NDS)-0833, 2021).", "At Au the isomer shift comes out as +1.41 mm/s.", "At Au the calculation gives a contact hyperfine field of −44.6 T, counted as positive along the crystal's net spin moment.", "By Löwdin's projections in the DFT code, Au's d orbitals hold 9.71 electrons, and dxy + dx²−y² − (dxz + dyz)/2 − dz² is 0.00, with z along the axis of Vzz. These counts move charge from anions to cations, so they compare only between sites with like neighbours, and to about 0.03 electron. A positive imbalance makes Vzz more positive, but uneven p orbitals, which aren't counted, often outweigh it.", "The isomer shift is against a source in Pt, from the density at the nucleus by a straight line that is fitted to the measured shifts of 12 sites. It misses those by nearly a fifth of their range, so the shift isn't given as a value."]}, "run_times": {"this_property": ["r²SCAN single point with electric field gradients (8 atoms, 3,150 k-points, spin-polarised): 28 s on 16 vCPUs (Intel Xeon).", "r²SCAN single point with electric field gradients on a coarser k-mesh as a check (8 atoms, 1,536 k-points, spin-polarised): 2.2 min on 4 vCPUs (Intel Xeon).", "r²SCAN single point (8 atoms, 784 k-points, spin-polarised): 73 s on 4 vCPUs (AMD EPYC).", "Together these used 21 vCPU-minutes."]}}